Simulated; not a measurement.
{"formula": "NaCrF6", "space_group": "Pnma", "property": "a calculation that gave no result", "of": {"calculation": "magnetocrystalline anisotropy", "settings": {"functional": "r2SCAN", "self-consistent": false}}, "method": {"name": "magnetocrystalline anisotropy, for the crystal as relaxed in r²SCAN+U (U = 1 eV on Cr)", "program": "dft"}, "notes": ["The remaining notes are on the crystal's structure and ground state.", "In our tests on five chlorides and bromides, the gap in r²SCAN with a U was up to 1.5 eV too narrow. We have tested no fluoride, whose gap may be several eV too narrow.", "r²SCAN+U can choose the wrong magnetic order, or give one to a crystal that really has none."], "caution": "The crystal's structure or ground state is in some doubt; see the notes after the results.", "structure": {"cell": {"a": 9.417, "b": 5.836, "c": 7.603}, "sites": [["Na", "4c", 0.0028, 0.25, 0.1651], ["Cr", "4c", 0.23, 0.25, 0.6169], ["F", "4c", 0.1653, 0.25, 0.4003], ["F", "4c", 0.305, 0.25, 0.8217], ["F", "8d", 0.1072, 0.0339, 0.6749], ["F", "8d", 0.1419, 0.5365, 0.0494]], "relaxed_in": "r²SCAN+U (U = 1 eV on Cr)", "starting_structure": "a calculated one from the Materials Project"}, "ground_state": {"method": "r²SCAN+U", "program": "dft", "energy_above_hull_meV_per_atom": 0, "magnetic_order": "ferromagnetic", "kind_of_order_is_decided_in_this_method": false}, "notes_on_the_results": {"notes": ["The anisotropy is not settled, since the spins' response to spin–orbit coupling comes out unstable. An unstable response may be the method's fault, or the calculated collinear order may be no minimum.", "The remaining notes are on the crystal's structure and ground state.", "The magnetic order is undecided, since the lowest states are too close to rank with confidence.", "The gap depends on the order: in r²SCAN+U and on the same k-points, another state, with opposed spins and no net moment, has a gap that is 0.13 eV wider."]}, "run_times": {"this_calculation": ["r²SCAN single point with force-theorem magnetic anisotropy, stopped by an error, 3 runs (32 atoms, 54 k-points, spin-polarised): 83 s to 3.9 min each on 16 vCPUs (AMD EPYC), summing to 6.7 min."]}}